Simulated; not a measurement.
{"formula": "Ti2MoFe5B2", "space_group": "P4/mbm", "property": "relaxed structure and formation energy", "method": {"name": "r²SCAN", "program": "dft", "known_error": "On alloys and other crystals with few anions or none in our tests, it missed measured formation enthalpies by 0.05 eV per atom and volumes by 1.5% on average. Its competing phases and elements may have used any of our builds. Put on one zero, their energies agreed within 0.13 meV per atom in nine of ten, but about one magnetic run in fifty ended in another state."}, "notes": ["A learned potential took the relaxation's first steps, and DFT finished it. No distortion of lower symmetry was looked for, except any that an order of spins or orbitals brings, so the crystal may be unstable against one.", "The hull is built from a list of measured and predicted phases of these elements, in the same method. Most of those were relaxed by a learned potential and then loosely by DFT, which in a few left the potential's cell as it was.", "In our tests the cohesive energies of 22 transition metals missed by 0.4 eV per atom on average, and a compound carries its elements' errors in proportion.", "The states at the Fermi level are averaged over about 0.1 eV.", "A label such as Fe1 counts that element's sites, in the structure's order.", "Our list of phases has no other structure of this formula, so none was compared.", "r²SCAN puts the magnetic metals Cr, Fe and Co too low in energy beside many of their compounds, so one that has been made can seem unstable, most of all where that element is among its competing phases. In our tests, the formation energies of CoSb, Co₂P, Zr₂Co, HfCo₂, FeGe, FeSi and Cr₃Si lay about 0.1 to 0.2 eV per atom above measured ones, but those of Pt's alloys with Cr or Fe (CrPt₃, FePt, FePt₃ and Fe₃Pt) lay about as far below."], "values": {"formation_energy_eV_per_atom": -0.219, "energy_above_hull_meV_per_atom": 192, "cohesive_energy_eV_per_atom": 5.29, "band_gap_eV": 0.0, "states_at_fermi_level_per_eV_per_atom": 0.09, "unenhanced_sommerfeld_coefficient_mJ_per_K2_per_mol_of_atoms": 0.21, "density_g_per_cm3": 7.66, "volume_Å3_per_atom": 10.68, "magnetic_order": "none", "dimensions_of_bonding": 3, "is_polar": false, "nearest_neighbours_Å": {"Fe–B": 2.05, "Mo–Fe": 2.44, "Ti–B": 2.51}, "neighbours": {"Ti": "3 B (1 at 2.51 and 2 at 2.58 Å), 10 Fe (2 at 2.56, 4 at 2.66 and 4 at 2.72 Å), 2 Ti at 2.87 Å and 2 Mo at 3.19 Å", "Mo": "8 Fe at 2.44 Å, 2 Mo at 2.87 Å and 4 Ti at 3.19 Å", "Fe1": "4 B at 2.05 Å, 6 Fe (4 at 2.51 and 2 at 2.87 Å) and 4 Ti at 2.56 Å", "Fe2": "2 B at 2.05 Å (89° apart), 2 Mo at 2.44 Å, 6 Fe at 2.51 to 2.87 Å and 4 Ti (2 at 2.66 and 2 at 2.72 Å)", "B": "6 Fe at 2.05 Å and 3 Ti (1 at 2.51 and 2 at 2.58 Å)"}, "lowest_mixture_of_other_formulas": [{"formula": "TiMoB2", "space_group": "Amm2", "share_of_atoms": 0.4, "formation_energy_eV_per_atom": -0.862, "structure_is_from": "the Materials Project"}, {"formula": "TiFe2", "space_group": "Fd-3m", "share_of_atoms": 0.3, "formation_energy_eV_per_atom": -0.218, "structure_is_by_analogy": true}, {"formula": "Fe", "share_of_atoms": 0.3}], "energy_above_that_mixture_meV_per_atom": 192}, "structure": {"cell": {"a": 8.631, "c": 2.869}, "sites": [["Ti", "4g", 0.174, 0.674, 0], ["Mo", "2a", 0, 0, 0], ["Fe", "2c", 0, 0.5, 0.5], ["Fe", "8j", 0.0706, 0.2179, 0.5], ["B", "4g", 0.3797, 0.8797, 0]], "relaxed_in": "r²SCAN", "before_relaxation": {"source": "a calculated one from the Alexandria database", "space_group": "P4/mbm", "cell": {"a": 8.656, "c": 2.912}, "sites": [["Ti", "4g", 0.174, 0.674, 0], ["Mo", "2a", 0, 0, 0], ["Fe", "2c", 0, 0.5, 0.5], ["Fe", "8j", 0.0706, 0.2188, 0.5], ["B", "4g", 0.3799, 0.8799, 0]]}}, "notes_on_the_results": {"notes": ["The formation energy is relative to ω-Ti (lower in r²SCAN than its usual form), bcc Mo, ferromagnetic bcc Fe and α-rhombohedral B.", "The TiFe₂ in the mixture lies 7 meV per atom below a measured form, which is in space group P6_3/mmc (COD 1539904).", "No lower state came from starting with parallel or opposed spins.", "It has no gap, as the valence and conduction bands overlap, by at least 0.33 eV."]}, "run_times": {"relaxation_and_ground_state": ["The learned potential PET-OMat, first guess at the structure, which DFT may not use (20 atoms): 8 s on 4 vCPUs (Intel Xeon).", "r²SCAN single point, 4 runs (20 atoms): from 21 s (40 k-points, spin-polarised) to 33 s (256 k-points, light settings) on 4 vCPUs, summing to 1.8 min.", "r²SCAN single point, 14 runs (spin-polarised, light settings): from 10 s (20 atoms, 162 k-points) to 67 s (40 atoms, 128 k-points) on 16 vCPUs, summing to 6.2 min.", "r²SCAN relaxation, 3 runs (20 atoms): from 13 s (162 k-points, 6 steps) to 94 s (144 k-points, spin-polarised, 11 steps) on 16 vCPUs, summing to 2.4 min.", "r²SCAN single point, 2 runs (20 atoms, spin-polarised, light settings): 43 s (162 k-points) and 53 s (180 k-points) on 16 vCPUs.", "r²SCAN single point with band energies, 2 runs (20 atoms, 224 k-points): 16 s (bands at 133 k-points) and 28 s (bands at 363 k-points) on 16 vCPUs.", "r²SCAN single point with band energies (20 atoms, 224 k-points, bands at 12 k-points): 14 s on 4 vCPUs (AMD EPYC).", "Together these used 3.0 vCPU-hours."]}}